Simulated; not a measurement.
{"formula": "V2Mn3Ga", "space_group": "Cmmm", "property": "optical response and colour of a metal", "method": {"name": "r²SCAN", "program": "dft", "known_error": "In our tests on 21 metals, its reflectance near 633 nm missed the measured one by 4 percentage points in the median, but by 19 to 28 in copper, TiN and AuAl₂, and in an earlier test by 38 in VN."}, "notes": ["The spectrum is that of independent particles, without local fields or spin–orbit coupling. The free electrons' damping isn't calculated, but taken as 0.1 eV. The transitions between bands are smeared by 0.1 eV, and their lifetimes, which would smooth peaks and dips, are left out.", "A reflectance is a flat surface's at normal incidence, and the colour is that of its mirror reflection in daylight. They and ε are means over polarisations. The film is free-standing and has that mean ε, and the sunlight is AM1.5G. The sphere is far smaller than the wavelength, and a value for a range is a mean over photon energy.", "These are the figures of the magnetic order that is given, and can change much with that order. The plasma energy and colour can be far off if the moments are false.", "The lowest plasmon is taken as the first energy at which ε₁ rises through zero with an ε₂ under 2, or under 5 if that zero is sharp. The strongest peak of energy loss can lie far higher. Over 8 eV ε₁ often grazes zero, so the plasmon can be many eV wide, and another zero could have counted. Its energy hasn't been tested against measurement.", "The remaining notes are on the crystal's structure and ground state.", "r²SCAN can give a metal moments that are too large, or that the real one lacks, and can choose the wrong order.", "r²SCAN's large moments on V or Mn made several metals' volumes over 5% too large in our tests."], "structure": {"cell": {"a": 4.22, "b": 12.662, "c": 3.073}, "sites": [["V", "4i", 0, 0.3371, 0], ["Mn", "2c", 0.5, 0, 0.5], ["Mn", "4j", 0, 0.1691, 0.5], ["Ga", "2a", 0, 0, 0]], "relaxed_in": "r²SCAN", "starting_structure": "a calculated one from the Alexandria database"}, "values": {"unscreened_plasma_energy_of_free_electrons_eV": 3.81, "least_unscreened_plasma_energy_over_polarisations_eV": 3.67, "polarisation_of_plasmon_and_onset": "none, as they are those of the mean ε", "lowest_plasmon_eV": 15.82, "interband_onset_eV": null, "reflectance_percent": {"450 nm": 50, "550 nm": 50, "633 nm": 50, "650 nm": 50}, "permittivity_at_633_nm": {"ε1": 8.7, "ε2": 21}, "interband_ε2": {"0.5 eV": 37, "0.75 eV": 24, "1 eV": 19, "1.25 eV": 20, "1.5 eV": 20, "2 eV": 20, "3 eV": 20, "5 eV": 9.9}, "colour_CIELAB": {"L*": 76, "a*": -1, "b*": -1, "C*": 1}, "sunlight_absorbed_by_an_opaque_piece_percent": 48, "daylight_through_a_10_nm_film_percent": 21, "width_of_hyperbolic_range_eV": 0.0, "absorption_of_a_small_sphere_in_water_um2_per_um3": {"400 to 700 nm": 10, "700 to 1350 nm": 5.0}, "mean_interband_ε2_from_800_to_2500_nm": 23}, "ground_state": {"method": "r²SCAN", "program": "dft", "energy_above_hull_meV_per_atom": 3, "magnetic_order": "ferrimagnetic"}, "notes_on_the_results": {"notes": ["The free electrons' plasma energy is 3.81 eV (3.7 along a, 3.8 along b and 3.9 along c). The mean ε₁ first rises through zero at 0.87 eV, but with an ε₂ of 23 that is too damped to count as a plasmon. The lowest zero that is sharp, or has little loss, is the plasmon at 15.82 eV.", "Up to 8 eV, the mean ε₂ of the transitions between bands has a local peak of 5.9 at 7.2 eV. It is already over 1 at 0.3 eV, the lowest energy that is looked at, so no onset is given. A clear window, in which it stays under 1 just above the plasmon, is looked for only where the plasmon lies under 5 eV.", "The absorption of a small sphere of it in water has no strong, clear peak between 0.5 and 5 eV, but rises to 54 μm² per μm³ by 5 eV. The sphere's plasmon needs ε₁ near −3.5 and a small ε₂.", "From 3.17 eV to 3.85 eV, ε₁ is negative for one polarisation and positive for another, and that is the widest of several such stretches. But to count as hyperbolic it has to be larger in size than ε₂ in both, and no such range is 0.05 eV wide. Within that stretch it comes nearest at 3.42 eV, where ε is 1.3 + 18i along a, 0.74 + 19i along b and −1.2 + 17i along c."]}, "run_times": {"this_property": ["r²SCAN single point with independent-particle optics (6 atoms, 1,080 k-points, 52 empty bands, spin-polarised): 42 min on 4 vCPUs (AMD EPYC)."]}}